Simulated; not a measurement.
{"formula": "ZnBe3Se4", "space_group": "P-43m", "property": "Pockels effect", "method": {"name": "r²SCAN perturbation theory for χ⁽²⁾, the Raman tensors, the Born charges and the vibrations at Γ, in a clamped cell at 0 K and at low optical frequency", "program": "The DFT code for the response and the vibrations for the crystal's structure, with our own scripts for combining those by Veithen, Gonze and Ghosez's formula", "known_error": "In our tests on ten bulk crystals with gaps over 1.5 eV in r²SCAN, a main entry was typically 16% from the measured one and 0.6 to 1.3 times it, but three or four times off against films of AlN and GaN, and other entries were rougher."}, "notes": ["r is in Voigt's notation, with x, y and z along a, b and c. Symmetry gives the entries that aren't listed, and all change sign in the inverted crystal.", "Each largest value is over all polarisations of the light and directions of the field. The field's sense, which isn't given, is the one that makes r positive, and its parts' signs follow that.", "A field E changes the refractive index n by −n³rE/2.", "A direction in square brackets is a lattice vector's.", "The remaining notes are on the crystal's structure and ground state.", "The gap in r²SCAN is typically 20 to 30% too narrow, by our tests."], "structure": {"cell": {"a": 5.293}, "sites": [["Zn", "1a", 0, 0, 0], ["Be", "3c", 0, 0.5, 0.5], ["Se", "4e", 0.2618, 0.2618, 0.2618]], "relaxed_in": "r²SCAN", "starting_structure": "a calculated one, made by putting other elements into a structure from the Materials Project or the Crystallography Open Database and relaxing it with the learned potential PET-OMat"}, "values": {"largest_r_pm_per_V": 0.33, "largest_n3r_pm_per_V": 4.62, "largest_n3r_over_the_permittivity_along_the_field_pm_per_V": 0.57, "of_the_largest_r": {"light_polarised": "along [111]", "field": "along [111]", "electrons_part_pm_per_V": 0.88, "ions_part_pm_per_V": -0.54, "clamped_permittivity_along_the_field": 8.1, "vibrations_that_give_most": [{"frequency_cm-1": 452, "part_pm_per_V": -0.59, "kinetic_energy": "91% on Be"}, {"frequency_cm-1": 107, "part_pm_per_V": 0.25, "kinetic_energy": "59% on Se and 37% on Zn"}, {"frequency_cm-1": 241, "part_pm_per_V": -0.15, "kinetic_energy": "53% on Se and 47% on Zn"}]}, "r_pm_per_V": {"r41": -0.29}, "electrons_parts_pm_per_V": {"r41": -0.76}, "ions_parts_pm_per_V": {"r41": 0.47}, "refractive_index": 2.404}, "ground_state": {"method": "r²SCAN", "program": "dft", "energy_above_hull_meV_per_atom": 25, "magnetic_order": "none"}, "notes_on_the_results": {"notes": ["The electrons' response keeps r²SCAN's own gap, which is about 3.2 eV on its k-mesh, though a mesh can miss the band edges. The cell is clamped, as above its acoustic resonances, so the part that a piezoelectric strain adds is left out.", "The product n³r is largest for about the same light and field as r.", "The ratio of n³r to the clamped permittivity along the field is largest for about the same light and field as r.", "The largest r is a small remainder of larger parts that nearly cancel, so in proportion it's less sure than usual, and may depend much on the structure.", "The structure was relaxed with older ones."]}, "run_times": {"this_property": ["r²SCAN DFPT Γ-point phonons, permittivity and Born charges with their ground state (8 atoms, 54 k-points, further k-points of its own for the field's response): 28 s on 16 vCPUs (Intel Xeon).", "r²SCAN DFPT Raman tensors and χ⁽²⁾ with their ground state (8 atoms, 3×3×3 k-mesh, further k-points of its own for the field's response): 34 s on 16 vCPUs (Intel Xeon).", "Together these used 17 vCPU-minutes."]}}